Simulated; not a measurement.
{"material": "amorphous Si₈₁La₁₉ oxide", "family": "silicate glasses and oxynitrides", "design": {"base": "Si", "second": "La", "second_percent": 19, "third": null, "third_percent": 0, "fourth": null, "fourth_percent": 0, "nitrogen": 0}, "nominal_atomic_percent": {"La": 6.54, "O": 65.58, "Si": 27.88}, "method": "One cell of this glass, which learned potentials quenched from the melt and DFT then relaxed. One cell's values scatter about the glass's. Springs kept the hot anions from pairing. So fast a quench leaves more disorder than a real glass has, and the composition may really crystallise or unmix. VASP then calculated the cells in r²SCAN+rVV10 at one k-point, without spin. A learned potential proposes how the ions follow a strain or a field, and directions in which it slides are pinned. That can leave one cell's modulus a fifth too high. The moduli are Voigt's averages, an upper bound. Neighbours are counted within 1.32 times the cation's usual distance to its three nearest anions, and their means are over the cations. The mean bond length averages each kind of bond's median. The formation energy is from the elements' crystals and molecules, with no correction. The electrons' responses are plain r²SCAN's. The spectrum is of independent electrons on a finer mesh, with the empty bands raised by HSE06's shift. Tauc's line is fitted where α is 30,000 to 200,000 per cm, and no gap is given where it ends well below the cells' lowest transitions. The index is at 633 nm, from ε∞ in a finite field, with that spectrum's dispersion.", "check_against_measurements": {"summary": "Against measurements on dense films and bulk glasses of oxides and oxynitrides, this method's mean error, and its root-mean-square error in a change, were: density 1% low and 5% (45 cases); Young's modulus 18% low and 21% (29 cases); index 1% high and 3% (34 cases); dielectric constant κ 3% low and 37% (76 cases); Tauc gap 13% low and 23% (31 cases, and 1 with no value). Over amorphous materials of all sorts, they were 1% high and 2% for 50 bond lengths, and 1% high and 13% for 53 coordination numbers. No formation energy or thermal conductivity was compared.", "properties": {"density": {"bar": "met", "least_change_taken_as_resolved": "12%"}, "Young's modulus": {"bar": "missed, with an error in a change of 21% (23% among films), against a bar of 11% and 64% for predicting no change", "least_change_taken_as_resolved": "26%"}, "refractive index": {"bar": "missed, with an error in a change of 4.1% among films, against a bar of 3.5% and 19% for predicting no change", "least_change_taken_as_resolved": "7%"}, "dielectric constant κ": {"bar": "missed, with an error in a change of 37% (45% among films), against a bar of 15% and 90% for predicting no change", "least_change_taken_as_resolved": "57%"}, "Tauc gap": {"bar": "missed, with an error in a change of 23%, against a bar of 9% and 39% for predicting no change", "least_change_taken_as_resolved": "26%"}, "mean bond length": {"bar": "missed, with an error in a change of 2.7% among films, against a bar of 2% and 22% for predicting no change", "least_change_taken_as_resolved": "4%"}, "mean coordination number": {"bar": "missed, with an error in a change of 13% (15% among films), against a bar of 10% and 69% for predicting no change", "least_change_taken_as_resolved": "17%"}}}, "atoms_in_the_cell": {"La": 6, "O": 63, "Si": 27}, "density_g_per_cm3": 3.035, "youngs_modulus_gpa": 58.656, "mean_coordination": 4.394, "mean_bond_length_angstrom": 1.846, "formation_energy_ev_per_atom": -3.104, "bulk_modulus_gpa": 37.212, "shear_modulus_gpa": 23.703, "failures": [], "structure_from_the_learned_potential": {"cubic_cell_side_angstrom": 11.218, "positions_angstrom": {"La": [[10.543, 3.127, 5.542], [6.082, 7.532, 4.676], [2.888, 1.245, 5.422], [7.994, 5.669, 7.388], [3.787, 4.613, 3.952], [6.6, 1.611, 9.453]], "O": [[3.218, 6.086, 10.49], [2.002, 11.076, 0.017], [7.565, 0.106, 4.633], [7.874, 10.625, 7.238], [4.389, 8.062, 9.125], [5.505, 5.752, 9.174], [6.042, 5.219, 3.722], [1.761, 3.06, 6.405], [2.912, 9.102, 1.648], [7.906, 7.382, 10.892], [2.442, 6.461, 1.813], [8.347, 9.947, 10.642], [11.214, 9.523, 11.07], [8.723, 2.166, 9.726], [8.315, 10.829, 2.041], [2.579, 5.449, 5.655], [3.95, 4.436, 1.272], [1.839, 8.821, 6.39], [1.655, 7.964, 3.766], [4.192, 7.469, 3.434], [8.564, 4.739, 2.895], [5.931, 8.944, 6.408], [4.936, 3.181, 5.507], [10.792, 0.828, 10.775], [5.62, 5.947, 6.583], [6.15, 3.732, 7.812], [0.372, 10.126, 8.354], [10.733, 8.538, 5.268], [0.37, 11.188, 1.997], [7.456, 8.404, 8.552], [11.211, 2.908, 9.118], [7.717, 3.911, 5.815], [10.724, 5.327, 9.995], [5.24, 2.929, 10.681], [4.245, 10.074, 10.757], [3.088, 10.141, 8.251], [9.89, 8.196, 9.298], [4.599, 0.509, 4.171], [3.611, 4.417, 7.85], [6.624, 0.506, 0.198], [1.403, 8.147, 9.087], [0.652, 1.581, 4.264], [8.347, 8.952, 3.979], [5.356, 7.098, 0.223], [3.104, 2.38, 3.398], [6.579, 4.459, 1.169], [8.463, 7.07, 5.654], [10.983, 4.553, 3.842], [1.459, 4.497, 0.373], [9.326, 1.369, 6.214], [5.367, 2.445, 2.194], [7.157, 6.833, 2.159], [10.023, 10.919, 3.983], [6.588, 9.168, 1.178], [10.533, 5.654, 1.381], [6.678, 1.555, 6.638], [9.907, 6.962, 3.403], [10.358, 3.241, 0.343], [3.907, 0.367, 1.669], [5.685, 10.364, 8.64], [1.307, 10.407, 4.433], [1.196, 5.095, 7.988], [9.955, 4.581, 7.517]], "Si": [[7.436, 10.496, 0.71], [4.608, 6.762, 10.057], [9.412, 7.854, 4.62], [6.373, 3.125, 6.219], [4.319, 9.669, 9.216], [10.212, 2.248, 10.263], [2.767, 5.377, 0.649], [8.525, 10.54, 3.607], [6.761, 7.611, 0.812], [11.095, 4.477, 8.65], [0.052, 8.994, 9.547], [4.305, 1.39, 2.863], [6.726, 9.551, 7.611], [5.08, 5.004, 7.774], [0.274, 0.196, 3.601], [2.843, 7.813, 2.654], [7.081, 5.205, 2.511], [0.442, 11.007, 0.397], [7.944, 0.631, 6.139], [1.067, 8.868, 4.953], [10.051, 5.424, 2.916], [8.418, 8.532, 9.872], [11.068, 4.684, 0.241], [2.273, 4.525, 6.913], [1.732, 9.287, 7.927], [3.276, 10.438, 0.785], [5.291, 3.481, 0.932]]}}, "structure_relaxed_by_dft": {"cubic_cell_side_angstrom": 11.247, "positions_angstrom": {"La": [[10.528, 3.145, 5.508], [6.074, 7.535, 4.719], [2.87, 1.274, 5.413], [8.041, 5.672, 7.404], [3.79, 4.618, 3.96], [6.631, 1.622, 9.502]], "O": [[3.227, 6.089, 10.519], [2.017, 11.077, 0.009], [7.591, 0.138, 4.648], [7.895, 10.632, 7.251], [4.433, 8.048, 9.155], [5.537, 5.736, 9.225], [6.048, 5.222, 3.743], [1.784, 3.162, 6.328], [2.916, 9.13, 1.679], [7.906, 7.399, 10.937], [2.444, 6.489, 1.814], [8.354, 9.965, 10.681], [11.233, 9.55, 11.118], [8.777, 2.161, 9.705], [8.307, 10.849, 2.054], [2.666, 5.562, 5.68], [3.952, 4.452, 1.28], [1.823, 8.842, 6.42], [1.662, 7.986, 3.789], [4.203, 7.483, 3.439], [8.587, 4.774, 2.907], [5.938, 8.97, 6.433], [4.967, 3.177, 5.521], [10.854, 0.844, 10.795], [5.673, 5.968, 6.628], [6.178, 3.74, 7.821], [0.367, 10.128, 8.403], [10.752, 8.547, 5.282], [0.388, 11.229, 1.998], [7.477, 8.422, 8.581], [0.026, 2.93, 9.132], [7.76, 3.898, 5.827], [10.767, 5.345, 9.998], [5.264, 2.96, 10.703], [4.258, 10.046, 10.803], [3.09, 10.111, 8.311], [9.904, 8.201, 9.356], [4.591, 0.524, 4.161], [3.637, 4.443, 7.856], [6.624, 0.502, 0.197], [1.388, 8.135, 9.132], [0.626, 1.582, 4.264], [8.343, 8.987, 4.024], [5.357, 7.099, 0.247], [3.105, 2.393, 3.377], [6.59, 4.479, 1.189], [8.494, 7.063, 5.658], [11.011, 4.624, 3.843], [1.45, 4.52, 0.386], [9.378, 1.348, 6.228], [5.371, 2.459, 2.191], [7.158, 6.857, 2.186], [10.041, 10.926, 3.965], [6.581, 9.191, 1.178], [10.536, 5.681, 1.36], [6.727, 1.558, 6.683], [9.908, 7.022, 3.375], [10.375, 3.26, 0.314], [3.916, 0.37, 1.654], [5.697, 10.37, 8.676], [1.288, 10.428, 4.45], [1.225, 5.132, 7.991], [10.016, 4.597, 7.513]], "Si": [[7.435, 10.517, 0.717], [4.631, 6.751, 10.1], [9.422, 7.882, 4.625], [6.407, 3.118, 6.237], [4.338, 9.654, 9.26], [10.263, 2.255, 10.265], [2.766, 5.393, 0.656], [8.528, 10.57, 3.62], [6.759, 7.63, 0.833], [11.157, 4.497, 8.654], [0.043, 8.998, 9.6], [4.307, 1.397, 2.843], [6.741, 9.569, 7.64], [5.114, 5.016, 7.808], [0.264, 0.186, 3.603], [2.847, 7.832, 2.669], [7.093, 5.227, 2.532], [0.456, 11.038, 0.395], [7.984, 0.621, 6.169], [1.061, 8.886, 4.973], [10.069, 5.479, 2.904], [8.426, 8.546, 9.915], [11.088, 4.706, 0.228], [2.308, 4.602, 6.902], [1.725, 9.278, 7.97], [3.288, 10.447, 0.791], [5.301, 3.505, 0.934]]}}, "run_times": ["melt and quench on the learned potential PET-MAD-S 1.6 (with VASP's single points, to correct its pressure), 6 runs (96 to 104 atoms): 3,174 to 5,737 s each on 4 vCPUs (AMD EPYC, Intel Xeon).", "r²SCAN+rVV10 relaxation in VASP, 6 runs (96 to 104 atoms): 253 to 920 s each on 16 vCPUs (AMD EPYC).", "r²SCAN response to a field in VASP, 4 runs (96 to 104 atoms): 1,295 to 2,227 s each on 16 vCPUs (AMD EPYC).", "r²SCAN response to a field in VASP (again, by damped steps, as the Born charges had missed their sum rule), 2 runs (99 atoms): 2,414 to 3,061 s each on 16 vCPUs (AMD EPYC).", "r²SCAN+rVV10 force constants in VASP, 4 runs (96 to 104 atoms): 592 to 886 s each on 16 vCPUs (AMD EPYC).", "r²SCAN+rVV10 elastic constants in VASP, 6 runs (96 to 104 atoms): 725 to 1,534 s each on 16 vCPUs (AMD EPYC, Intel Xeon).", "HSE06 levels in VASP, 4 runs (96 to 104 atoms): 158 to 246 s each on 16 vCPUs (AMD EPYC, Intel Xeon).", "r²SCAN optical spectrum in VASP, 4 runs (96 to 104 atoms): 501 to 967 s each on 16 vCPUs (AMD EPYC)."]}